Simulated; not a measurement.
{"formula": "AuGe", "space_group": "P6_3/mmc", "property": "relaxed structure and formation energy", "method": {"name": "r²SCAN", "program": "our DFT code", "known_error": "On alloys and other crystals with few anions or none in our tests, it missed measured formation enthalpies by 0.05 eV per atom and volumes by 1.5% on average. Its competing phases and elements may have used any of our builds. Put on one zero, their energies agreed within 0.13 meV per atom in nine of ten, but about one magnetic run in fifty ended in another state."}, "notes": ["DFT took every step of the relaxation. No distortion of lower symmetry was looked for, except any that an order of spins or orbitals brings, so the crystal may be unstable against one.", "The values with spin–orbit coupling rest on a further run, with no atom moved. All the others leave it out. In our tests on six compounds, our DFT code and VASP differed by 0.01 eV per atom on average in the coupling's effect on the formation energy.", "The hull is built from a list of measured and predicted phases of these elements, in the same method. Most of those were relaxed by a learned potential and then loosely by DFT, which in a few left the potential's cell as it was.", "In our tests the cohesive energies of 22 transition metals missed by 0.4 eV per atom on average, and a compound carries its elements' errors in proportion.", "The states at the Fermi level are averaged over about 0.1 eV.", "The formation energy is relative to fcc Au and diamond Ge.", "Our list of phases has no other structure of this formula, so none was compared."], "caution": "Some of these results are doubtful; see the notes after them.", "values": {"formation_energy_eV_per_atom": 0.116, "energy_above_hull_meV_per_atom": 116, "cohesive_energy_eV_per_atom": 3.54, "band_gap_eV": 0.0, "states_at_fermi_level_per_eV_per_atom": 0.32, "unenhanced_sommerfeld_coefficient_mJ_per_K2_per_mol_of_atoms": 0.76, "density_g_per_cm3": 11.4, "volume_Å3_per_atom": 19.64, "magnetic_order": "none", "formation_energy_with_spin_orbit_eV_per_atom": 0.101, "band_gap_with_spin_orbit_eV": 0.0, "states_at_fermi_level_with_spin_orbit_per_eV_per_atom": 0.33, "dimensions_of_bonding": 3, "is_polar": false, "nearest_neighbours_Å": {"Au–Ge": 2.71}, "neighbours": {"Au": "6 Ge at 2.71 Å and 2 Au at 2.79 Å", "Ge": "6 Au at 2.71 Å [distorted trigonal prism]"}, "shortest_distances_of_other_pairs_Å": {"Ge–Ge": 3.63}, "lowest_mixture_of_other_formulas": [{"formula": "Au", "share_of_atoms": 0.5}, {"formula": "Ge", "share_of_atoms": 0.5}], "energy_above_that_mixture_meV_per_atom": 116, "lower_form_from_a_second_start": {"space_group": "Pnma", "cell": {"a": 7.78, "b": 4.125, "c": 5.103}, "sites": [["Au", "4c", 0.0658, 0.25, 0.1606], ["Ge", "4c", 0.3608, 0.25, 0.9368]]}}, "structure": {"cell": {"a": 4.03, "c": 5.584}, "sites": [["Au", "2a", 0, 0, 0], ["Ge", "2c", "1/3", "2/3", 0.25]], "relaxed_in": "r²SCAN", "before_relaxation": {"source": "a calculated one from the Alexandria database", "space_group": "Pnma", "cell": {"a": 6.107, "b": 4.056, "c": 6.356}, "sites": [["Au", "4c", 0.0166, 0.25, 0.188], ["Ge", "4c", 0.1816, 0.25, 0.5895]]}}, "notes_on_the_results": {"notes": ["The crystal's relaxation began in space group Pnma with 8 atoms in the primitive cell, and ended within 0.03 Å of the higher symmetry of space group P6_3/mmc.", "Started from a learned potential's guess instead, DFT relaxes the crystal into another form, with space group Pnma and 20.47 Å³ per atom, which is 14 meV per atom lower, and which the energy above the hull doesn't count.", "Neighbours in that form: Au has 4 Ge (3 at 2.56 and 1 at 2.60 Å) and 2 Au at 2.83 Å. Ge has 4 Au (3 at 2.56 and 1 at 2.60 Å) and 2 Ge at 3.06 Å.", "The other values and the later notes are of the crystal, and not of that form.", "The relaxed crystal is itself among the listed phases, one built by analogy with a form of AuSn.", "No lower state came from starting with parallel spins."]}, "run_times": {"relaxation_and_ground_state": ["The learned potential PET-MAD, first guess at the structure, which DFT may not use (8 atoms): 13 s on 4 vCPUs (AMD EPYC).", "Our DFT code, r²SCAN single point, 13 runs: from 4 s (4 atoms, 567 k-points, light settings) to 19 s (8 atoms, 560 k-points) on 4 vCPUs (AMD EPYC), summing to 2.1 min.", "Our DFT code, r²SCAN relaxation, 6 runs: from 9 s (4 atoms, 3,468 k-points, 4 steps) to 19 s (8 atoms, 240 k-points, 13 steps) on 16 vCPUs (AMD EPYC), summing to 80 s.", "Our DFT code, r²SCAN relaxation, 2 runs: 8 s (4 atoms, 567 k-points, 4 steps) and 19 s (8 atoms, 90 k-points, 6 steps) on 4 vCPUs (AMD EPYC).", "Our DFT code, r²SCAN single point with band energies (4 atoms, 700 k-points, bands at 218 k-points): 7 s on 4 vCPUs (AMD EPYC).", "Our DFT code, r²SCAN single point with density of states (4 atoms, 2,156 k-points): 12 s on 4 vCPUs (AMD EPYC).", "Our DFT code, r²SCAN+SOC single point with density of states (4 atoms, 2,156 k-points): 13 s on 16 vCPUs (AMD EPYC).", "Together these used 37 vCPU-minutes."]}}